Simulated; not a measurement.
{"formula": "MnAl10", "space_group": "Fd-3m", "property": "relaxed structure and formation energy", "method": {"name": "r²SCAN", "program": "dft", "known_error": "On magnetic metals in our tests, it missed measured formation enthalpies by 0.08 eV per atom and volumes by 2% on average. Its competing phases and elements may have used one too. Put on one zero, their energies agreed within 0.13 meV per atom in nine of ten, but about one magnetic run in fifty ended in another state."}, "notes": ["A learned potential took the relaxation's first steps, and DFT finished it. No distortion of lower symmetry was looked for, except any that an order of spins or orbitals brings, so the crystal may be unstable against one.", "The hull is built from a list of measured and predicted phases of these elements, in the same method. Most of those were relaxed by a learned potential and then loosely by DFT, which in a few left the potential's cell as it was.", "In our tests the cohesive energies of 22 transition metals missed by 0.4 eV per atom on average, and a compound carries its elements' errors in proportion.", "The states at the Fermi level are averaged over about 0.1 eV.", "A label such as Al1 counts that element's sites, in the structure's order.", "The formation energy is relative to antiferromagnetic δ-Mn (lower in r²SCAN than its usual form) and fcc Al.", "Our list of phases has no other structure of this formula, so none was compared.", "r²SCAN can give a metal moments that are too large, or that the real one lacks, and can choose the wrong order."], "values": {"formation_energy_eV_per_atom": -0.025, "energy_above_hull_meV_per_atom": 59, "cohesive_energy_eV_per_atom": 3.58, "band_gap_eV": 0.0, "states_at_fermi_level_per_eV_per_atom": 0.32, "unenhanced_sommerfeld_coefficient_mJ_per_K2_per_mol_of_atoms": 0.75, "density_g_per_cm3": 2.97, "volume_Å3_per_atom": 16.5, "magnetic_order": "ferromagnetic", "kind_of_order_is_decided_in_this_method": true, "net_moment_μB_per_formula_unit": 1.96, "dimensions_of_bonding": 3, "is_polar": false, "nearest_neighbours_Å": {"Mn–Al": 2.53, "Al–Al": 2.65}, "neighbours": {"Mn": "12 Al (6 at 2.53 and 6 at 2.79 Å) [icosahedron]", "Al1": "12 Al at 3.04 Å", "Al2": "2 Mn at 2.53 Å and 10 Al (2 at 2.68, 4 at 2.78 and 4 at 2.81 Å)", "Al3": "10 Al at 2.65 to 3.04 Å and 1 Mn at 2.79 Å"}, "lowest_mixture_of_other_formulas": [{"formula": "Al", "share_of_atoms": 0.606}, {"formula": "Mn3Al10", "space_group": "P6_3/mmc", "share_of_atoms": 0.394, "formation_energy_eV_per_atom": -0.214, "structure_is_from": "the Materials Project"}], "energy_above_that_mixture_meV_per_atom": 59}, "structure": {"origin_choice": 2, "cell": {"a": 14.267}, "sites": [["Mn", "16c", 0, 0, 0], ["Al", "16d", 0.5, 0.5, 0.5], ["Al", "48f", 0.2628, 0.125, 0.125], ["Al", "96g", 0.0594, 0.0594, 0.8237]], "relaxed_in": "r²SCAN", "before_relaxation": {"source": "a guess, made by putting other elements into another crystal's structure, and relaxing or resizing it with learned potentials", "space_group": "Fd-3m", "origin_choice": 2, "cell": {"a": 14.218}, "sites": [["Mn", "16c", 0, 0, 0], ["Al", "16d", 0.5, 0.5, 0.5], ["Al", "48f", 0.2618, 0.125, 0.125], ["Al", "96g", 0.0589, 0.0589, 0.8245]]}}, "notes_on_the_results": {"notes": ["The relaxed crystal is itself among the listed phases, one built by analogy with a form of VAl₁₀."]}, "run_times": {"relaxation_and_ground_state": ["The learned potential PET-OMat, first guess at the structure, which DFT may not use (44 atoms): 7 s on 4 vCPUs (Intel Xeon).", "r²SCAN single point (44 atoms, 16 k-points, spin-polarised): 21 s on 4 vCPUs (AMD EPYC).", "r²SCAN single point, 8 runs (light settings): from 8 s (44 atoms, 4×4×4 k-mesh) to 92 s (88 atoms, 32 k-points, spin-polarised) on 16 vCPUs, summing to 4.0 min.", "r²SCAN relaxation, 6 runs (spin-polarised): from 20 s (44 atoms, 5×5×5 k-mesh, 3 steps) to 2.0 min (88 atoms, 64 k-points, 4 steps) on 16 vCPUs (AMD EPYC), summing to 7.2 min.", "r²SCAN single point with band energies (44 atoms, 5×5×5 k-mesh, bands at 32 k-points, spin-polarised): 33 s on 16 vCPUs (AMD EPYC).", "Together these used 3.2 vCPU-hours."]}}